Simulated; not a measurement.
{"formula": "Y2MnO4(AsO4)", "space_group": "I-4m2", "property": "band gap and magnetic moments under pressure", "method": {"name": "r²SCAN+U (U = 1.7 eV on Mn), from cells of slightly less and more volume with the shape and atoms relaxed, at 0 K", "program": "dft", "known_error": "In our tests of r²SCAN on nine mostly stiff crystals without moments, the gap's dE/d ln V was on average 1.0 eV from the measured one and its dE/dP 7 meV per GPa, though a soft crystal's error per GPa can be many times that, and those tests say nothing of a magnet's slopes."}, "notes": ["The remaining notes are on the crystal's structure and ground state.", "In our tests on oxides, the gap in r²SCAN with a U missed measured ones by 0.5 eV on average, and was about as often too wide as too narrow.", "r²SCAN+U can choose the wrong magnetic order, or give one to a crystal that really has none."], "structure": {"cell": {"a": 7.086, "c": 6.256}, "sites": [["Y", "2a", 0, 0, 0], ["Y", "2c", 0, 0.5, 0.25], ["Mn", "2b", 0, 0, 0.5], ["As", "2d", 0, 0.5, 0.75], ["O", "8i", 0.1812, 0, 0.6748], ["O", "8i", 0.3189, 0, 0.0749]], "relaxed_in": "r²SCAN+U (U = 1.7 eV on Mn)", "starting_structure": "a calculated one, made by putting other elements into a structure from the Materials Project or the Crystallography Open Database and relaxing it with the learned potential PET-OMat"}, "values": {"gap_slope_with_pressure_meV_per_GPa": 10.0, "gap_slope_with_log_volume_eV": -1.34, "least_direct_gap_slope_with_log_volume_eV": -1.4, "log_moment_slope_with_log_volume": 0.23, "hydrostatic_bulk_modulus_GPa": 134}, "ground_state": {"method": "r²SCAN+U", "program": "dft", "energy_above_hull_meV_per_atom": 67, "band_gap_eV": 1.88, "magnetic_order": "antiferromagnetic"}, "notes_on_the_results": {"notes": ["With 2% less and more volume (steps of 0.02 in ln V), and the shape and atoms relaxed, in the same magnetic order, the pressure changes by +2.84 and −2.52 GPa, which is a bulk modulus of 134 GPa. Each 1% of volume changes a by 0.41% and c by 0.17%.", "The r²SCAN+U gap changes by +27 meV when squeezed and by −27 meV when stretched, so dE/d ln V is −1.34 eV and dE/dP is 10.0 meV per GPa.", "The least direct gap changes by +28 meV when squeezed and by −28 meV when stretched, so its dE/d ln V is −1.40 eV and its dE/dP is 10.4 meV per GPa.", "The integral of the spin density's size, which is 0.19 μB per atom, changes by −0.46% when squeezed and by +0.46% when stretched, so d ln m/d ln V is 0.23."]}, "run_times": {"this_property": ["r²SCAN+U relaxation in a fixed cell, 7 runs (24 atoms, 128 k-points, spin-polarised): from 43 s (2 steps) to 2.0 min (6 steps) on 16 vCPUs (AMD EPYC), summing to 9.8 min.", "r²SCAN+U single point with band energies, 3 runs (24 atoms, 128 k-points, spin-polarised): from 43 s to 52 s (both of those: bands at 58 k-points) on 16 vCPUs (AMD EPYC), summing to 2.4 min.", "Together these used 3.3 vCPU-hours."]}}